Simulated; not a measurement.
{"reaction": "ZnMeEt → ZnMe + Et", "what": "Loss of Et from ethyl(methyl)zinc as a radical, in the gas", "ligands": {"Me": "methyl", "Et": "ethyl"}, "about": "Each species is calculated as one uncharged molecule in vacuum, in its lowest form found, whatever its form in a real solid, liquid or vapour. Molecules are chosen to fill series, and some have never been made.", "series": ["Loss of Et from MMeEt as a radical, in the gas", "Loss of X from ZnMeX as a radical, in the gas", "Loss of Et from ZnEtZ as a radical, in the gas"], "method": {"program": "The DFT code, in Gaussian basis sets, with all electrons and scalar relativity (X2C).", "structures": "Shapes, conformers and spins were searched with the learned potential OrbMol-v2. The lowest few of each spin were then relaxed in PBE0-D3(BJ), which also gave the harmonic vibrations. That used x2c-TZVPPall on C and H, and the energies' basis on other atoms.", "energies": "Single points on those structures, each with a search for lower electronic states, in x2c-TZVPPall (quadruple zeta from K on) with added diffuse functions, and with no counterpoise correction. Open shells are unrestricted, and so is a singlet where that lowers it. Each species has the spin that is lowest in ωB97M-V, which is the main method. ωB97M(2) is a double hybrid.", "CCSD(T)": "On restricted Hartree–Fock orbitals, in x2c-TZVPPall, plus MP2's change on going to x2c-QZVPPall with added diffuse functions. Hf to Hg instead have cc-pwCVTZ-PP and cc-pwCVQZ-PP, with core potentials. The valence is correlated, with any shells just under it, and the rest is frozen. It isn't extrapolated to a complete basis.", "thermal_terms": "An ideal gas at 1 bar, of rigid rotors with PBE0-D3(BJ)'s unscaled harmonic vibrations. The entropy of modes under about 100 cm⁻¹ is damped by Grimme's formula. Only one conformer counts, so entropies and free energies of floppy molecules are rough. All the methods share these terms, and the spin–orbit shift.", "charges_and_bond_orders": "Intrinsic charges and spin populations come from the DFT code's own form of intrinsic atomic orbitals, and bond orders are Wiberg–Mayer indices in similar orbitals.", "spin_orbit_coupling": "Only degenerate radicals' first-order lowering is counted, from their PBE0 orbitals, or for a free atom from the DFT code's built-in PBE atom."}, "check_against_measurements": "Bonds like this one missed the check: ωB97M-V puts the first bonds of ZnEt2, CdMe2 and HgMe2 15 to 26% over their measured values, and CCSD(T) is high too. On 36 measured main-group bond enthalpies (nearly all to H, halogens or alkyls, and none of them to Ga or In), ωB97M-V is off by a mean of 10 kJ/mol (3.1%), and passes the marks that were set beforehand.", "check_of_the_search": "Of 139 random reactions that were searched again, with 2.5 times the effort and other random starts, 0 of 263 species and 2 of 32 saddles came out over 4 kJ/mol lower. The largest fall in a barrier was 41 kJ/mol (13%). The reaction enthalpies moved by a mean of 0.1 kJ/mol (0.04%). That leaves out 1 whose repeat hadn't ended.", "products_less_reactants": {"enthalpy_at_298_K_kJ_per_mol": {"ωB97M-V": 281.5, "PBE0-D3(BJ)": 267.2, "r²SCAN-D4": 257.9, "ωB97M(2)": 288.8, "CCSD(T)": 296.3}, "agreement": "The 5 values agree on its sign. They span 38 kJ/mol, or 14% of ωB97M-V's.", "its_parts_kJ_per_mol": {"ωB97M-V electronic energy": 294.3, "spin–orbit shift": 0.0, "PBE0-D3(BJ) zero-point energy": -15.8, "heating to 298 K": 3.0}, "PBE0-D3(BJ)_entropy_at_298_K_J_per_mol_K": 161, "ωB97M-V_Gibbs_energy_at_1_bar_kJ_per_mol": {"298 K": 233, "500 K": 199, "700 K": 165}, "D3(BJ)_dispersion's_part_of_PBE0's_value_kJ_per_mol": 5.4}, "the_broken_bond_in_PBE0-D3(BJ)": {"ligand": "Et", "distances_Å": {"Zn–C": 1.939}, "bond_order": 0.55, "relaxed_force_constant_N_per_m": 219, "ligand's_intrinsic_charge_e": -0.57, "ligand's_Bader_charge_e": -0.4, "electronic_energy_to_part_the_unrelaxed_fragments_kJ_per_mol": 322, "their_relaxation_afterwards_kJ_per_mol": {"the rest": -3, "the ligand": -38}}, "ceilings_on_the_rate": {"method": "A rough ceiling, as no path was searched: the equilibrium constant, times the rate at which the two products would rejoin if every collision of hard spheres 5 Å across did so, and at most kT/h. A barrier to rejoining, a change of spin or the need to line up makes the real rate lower, perhaps by powers of ten. It's the forward rate alone, in the high-pressure limit, so a small molecule at a reactor's pressure can be far slower, and a surface far faster. The rates aren't checked against measurements, and an error of 10 kJ/mol changes one 8-fold at 300 °C. The methods share their entropies, whose error can be tenfold too, and isn't in the spread.", "200 °C": {"log10_of_the_rate_per_s": {"ωB97M-V": -12.6, "PBE0-D3(BJ)": -11.0, "r²SCAN-D4": -10.0, "ωB97M(2)": -13.4, "CCSD(T)": -14.2}, "spread_across_methods_in_powers_of_ten": 4.2, "in_ωB97M-V": {"set_by": "the products' parting", "ΔH_kJ_per_mol": 281, "log10_of_the_prefactor_of_exp(−ΔH/RT)_per_s": 18.4}}, "300 °C": {"log10_of_the_rate_per_s": {"ωB97M-V": -7.2, "PBE0-D3(BJ)": -5.9, "r²SCAN-D4": -5.0, "ωB97M(2)": -7.8, "CCSD(T)": -8.5}, "spread_across_methods_in_powers_of_ten": 3.5, "in_ωB97M-V": {"set_by": "the products' parting", "ΔH_kJ_per_mol": 280, "log10_of_the_prefactor_of_exp(−ΔH/RT)_per_s": 18.4}}, "400 °C": {"log10_of_the_rate_per_s": {"ωB97M-V": -3.3, "PBE0-D3(BJ)": -2.2, "r²SCAN-D4": -1.5, "ωB97M(2)": -3.9, "CCSD(T)": -4.5}, "spread_across_methods_in_powers_of_ten": 3.0, "in_ωB97M-V": {"set_by": "the products' parting", "ΔH_kJ_per_mol": 279, "log10_of_the_prefactor_of_exp(−ΔH/RT)_per_s": 18.3}}}, "species": [{"species": "ZnMeEt", "name": "ethyl(methyl)zinc", "formula": "C3H8Zn", "spin": "singlet", "starts_relaxed": {"by the learned potential": 24, "by DFT, until clearly higher": 1}, "in_PBE0-D3(BJ)": {"bonds_to_the_centre": [{"ligand": "Me", "count": 1, "distances_Å": {"Zn–C": 1.928}, "bond_order": 0.55, "relaxed_force_constant_N_per_m": 227, "ligand's_intrinsic_charge_e": -0.59}, {"ligand": "Et", "count": 1, "distances_Å": {"Zn–C": 1.939}, "bond_order": 0.55, "relaxed_force_constant_N_per_m": 219, "ligand's_intrinsic_charge_e": -0.57}], "angles_degrees": {"C–Zn–C": [180]}, "centre's_charge_e": {"intrinsic": 1.16, "Bader": 0.81}, "dipole_moment_D": 0.12, "highest_filled_level_eV": -6.81, "orbital_gap_eV": 6.48, "zero_point_energy_kJ_per_mol": 261.3, "entropy_at_298_K_J_per_mol_K": 348, "strongest_harmonic_infrared_bands_[cm⁻¹,km/mol]": [[601, 48], [686, 39], [3026, 85], [3085, 35], [3104, 42]], "atoms_Å": "Zn 0.000 0.000 0.000; C -1.361 -1.353 0.184; H -1.500 -1.903 -0.750; H -2.324 -0.915 0.457; H -1.094 -2.077 0.958; C 2.193 1.277 -1.477; C 1.375 1.355 -0.188; H 2.953 2.063 -1.528; H 2.716 0.322 -1.571; H 1.565 1.383 -2.365; H 0.898 2.337 -0.108; H 2.040 1.283 0.680"}}, {"species": "ZnMe", "name": "methylzinc", "formula": "CH3Zn", "spin": "doublet", "⟨S²⟩_in_ωB97M-V": 0.756, "starts_relaxed": {"by the learned potential": 16, "by DFT, until clearly higher": 3}, "in_PBE0-D3(BJ)": {"bonds_to_the_centre": [{"ligand": "Me", "count": 1, "distances_Å": {"Zn–C": 2.005}, "bond_order": 0.64, "relaxed_force_constant_N_per_m": 138, "ligand's_intrinsic_charge_e": -0.57}], "centre's_charge_e": {"intrinsic": 0.57, "Bader": 0.32}, "centre's_intrinsic_spin_population": 0.57, "dipole_moment_D": 0.25, "highest_filled_level_eV": -5.12, "orbital_gap_eV": 2.98, "zero_point_energy_kJ_per_mol": 89.6, "entropy_at_298_K_J_per_mol_K": 254, "strongest_harmonic_infrared_bands_[cm⁻¹,km/mol]": [[452, 9], [1099, 5], [1432, 8], [3048, 14], [3156, 14]], "atoms_Å": "Zn 0.000 0.000 0.000; C -0.576 1.167 -1.526; H -1.552 1.592 -1.293; H -0.636 0.559 -2.429; H 0.159 1.962 -1.656"}}, {"species": "Et", "name": "ethyl radical", "formula": "C2H5", "smiles": "[CH2]C", "spin": "doublet", "⟨S²⟩_in_ωB97M-V": 0.753}], "run_times": ["search over shapes, conformers and spins, with the learned potential OrbMol-v2, 3 runs (5 to 12 atoms): 14 to 44 s each on 4 vCPUs (AMD EPYC, Intel Xeon).", "PBE0-D3(BJ) relaxations and vibrations, in the DFT code, 3 runs (5 to 12 atoms): 20 to 94 s each on 4 vCPUs (AMD EPYC).", "single points in four functionals, with PBE0's charges and bond orders, in the DFT code, 3 runs (5 to 12 atoms): 19 to 79 s each on 4 vCPUs (AMD EPYC).", "CCSD(T) in a triple-zeta basis, and MP2 in a quadruple-zeta one, in the DFT code (12 atoms): 45 s on 16 vCPUs (AMD EPYC).", "CCSD(T) in a triple-zeta basis, and MP2 in a quadruple-zeta one, in the DFT code, 2 runs (5 to 7 atoms): 9 to 20 s each on 4 vCPUs (AMD EPYC).", "PBE0-D3(BJ) single points of the two unrelaxed fragments, in the DFT code (5 atoms): 7 s on 4 vCPUs (AMD EPYC)."]}